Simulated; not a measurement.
{"formula": "K2SbF5", "space_group": "P2_1/c", "property": "band gap", "method": {"name": "HSE06, without phonons or spin–orbit coupling, but for the values that name the coupling", "program": "dft"}, "notes": ["HSE06's band edges were sought on its k-mesh, at points where the ground state's bands lie at or near their edges, and where its own levels pointed to a narrower gap. So a place that symmetry doesn't fix is usually taken from those bands, and is only rough.", "The change that spin–orbit coupling makes to the gap is from HSE06 made self-consistent with it.", "Coordinates of k are in the reciprocal axes of the conventional cell."], "structure": {"cell": {"a": 7.486, "b": 6.508, "c": 12.551, "beta": 115.46}, "sites": [["K", "4e", 0.0024, 0.2338, 0.3802], ["K", "4e", 0.3562, 0.7475, 0.9582], ["Sb", "4e", 0.3223, 0.2274, 0.2043], ["F", "4e", 0.0406, 0.204, 0.6141], ["F", "4e", 0.2069, 0.0205, 0.2823], ["F", "4e", 0.2429, 0.0091, 0.0725], ["F", "4e", 0.2765, 0.0522, 0.8137], ["F", "4e", 0.326, 0.0724, 0.5706]], "relaxed_in": "r²SCAN", "starting_structure": "a calculated one from the Materials Project"}, "values": {"band_gap_eV": 5.96, "gap_type": "indirect", "valence_top_at": "near k = (0.12, 0, 0.41)", "conduction_bottom_at": "near k = (0.5, 0.2, 0)", "least_direct_gap_eV": 6.02, "least_direct_gap_at": "near k = (0.5, 0.18, −0.01)", "band_gap_with_spin_orbit_eV": 5.93, "least_direct_gap_with_spin_orbit_eV": 5.99}, "ground_state": {"method": "r²SCAN", "program": "dft", "energy_above_hull_meV_per_atom": 0, "band_gap_eV": 5.17, "band_gap_with_spin_orbit_eV": 5.14, "magnetic_order": "none"}, "notes_on_the_results": {"on_the_method": {"known_error": "In our tests on ten ionic halides to which it gave 4 to 6 eV, HSE06 was 1.1 to 2.6 eV narrower than the measured band gap."}}, "run_times": {"this_property": ["HSE06 single point with band energies, 2 runs (32 atoms): 25 s (8 k-points, bands at 3 k-points) and 44 s (12 k-points, bands at 9 k-points) on 16 vCPUs (AMD EPYC).", "HSE06+SOC single point with band energies (32 atoms, 8 k-points, bands at 3 k-points): 1.8 min on 32 vCPUs (AMD EPYC).", "Together these used 76 vCPU-minutes."]}}